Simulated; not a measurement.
{"step": "cyclo[C(CH2CH3)CH2CH2CHCH]* → EtCpH* + H*", "abbreviations": {"EtCpH": "1-ethylcyclopentadiene, C7H10"}, "face": "Ni(111)", "about": "Part of a network of reactions for the thermal atomic layer deposition of Ni on itself. The slab was cut from the crystal at rev-vdW-DF2's lattice (a = 3.497 Å), and is 6.1 Å thick, with its lowest 50% of atoms held. It's a magnet in rev-vdW-DF2, with up to 0.7 μB on an atom, and the learned potentials that proposed its structures take no spin. In rev-vdW-DF2's tests of this slab with Cl, CO and an adatom, a finer k-mesh than the energies' moved an energy of adsorption by up to 0.01 eV (0.8%), a wider cell (where the site was the same) by 0.007 eV (0.4%), and more held layers by 0.01 eV (0.6%), where the percentages are of those energies' mean size. r²SCAN+rVV10 makes the clean slab a stronger magnet than rev-vdW-DF2 does (0.81 μB an atom against 0.65), and can stand apart on it: counted from CH₄ and H₂, it puts a C atom 0.48 eV higher, against at most 0.13 on the pure metals without spin.", "method": "Plane-wave PAW DFT in our DFT code. rev-vdW-DF2 made the structures and vibrations, from starts that learned potentials proposed, and r²SCAN+rVV10, optB88-vdW and RPBE are single points on those structures. optB88-vdW is close kin to rev-vdW-DF2, so their agreement shows little, and RPBE has no dispersion, so it binds large fragments too weakly. A star marks what is adsorbed. Each fragment is alone in its cell on a clean face, where a film that grows is crowded and rough. Energies are electronic, with no zero-point energy unless they say so. The slab is Ni64, with its lowest 32 atoms held, in a cell of 0.85 nm² by 25 Å, with a dipole correction. Its k-mesh is 2×2 shifted for structures and 3×3 shifted for energies, which are extrapolated from a Gaussian smearing of 0.2 eV. Each energy had a search for lower electronic states. rev-vdW-DF2's also tested for a magnet, and the other methods have spin only where it found one. Wavenumbers are with the slab held still, so by the reduced mass the stretch of a bond to one of its atoms is too low, by up to about half where that atom is much the lighter. Reactants and products are each at their lowest found, and apart, from runs that aren't among those timed here. Atoms count as bonded within 1.22 times the sum of their covalent radii plus 0.1 Å, and hollows of different stacking aren't told apart.", "search": "The learned potential PET-MAD began 18 scans and 40 guesses with the bonds half made, and refined the lowest, which it also tried at 24 other places. Another learned potential climbed from 32 copies of the lowest tops. DFT tried 3 of the lowest paths, and a lower one may exist. Moves between sites and conformers are taken to be faster than the step. One calculator jumped between all these structures, which is the likely cause of any warning on its trajectory's energy.", "known_errors": ["Against 15 barriers of small molecules on Ru, Rh, Ir and NiAl, derived from measurements (three are those of functionals that match molecular beams, one of them RPBE), the mean absolute error was 0.41 eV (46% of the mean size) in rev-vdW-DF2, 0.50 (55%) in r²SCAN+rVV10, 0.35 (39%) in optB88-vdW and 0.16 (18%) in RPBE. On average rev-vdW-DF2 put the 7 from the gas 0.56 eV (77%) too low, the 5 splittings on the surface 0.29 eV (31%) too low and the 3 recombinations 0.28 eV (22%) too high. In rev-vdW-DF2, 29 differences between them of over 0.2 eV (0.87 on average) were 58% off, and 86% had the right sign. So rev-vdW-DF2 missed our pass mark (0.2 eV and 25%, with differences under 50% off and 85% right in sign). RPBE met it. Trends between faces are barely tested. No measured case had a halogen, a precursor or a large ligand, or was on Mo or a silicide.", "A random 162 steps were searched again on PET-MAD alone, about three times as hard and from another seed. In rev-vdW-DF2 its top was over 0.1 eV lower (about 14% of a typical barrier) in 24, and that much higher in 11. Only 10 of the lower ones were converged saddles that lead to the products, and those were at most 0.5 eV lower.", "As a test of the program alone, VASP made r²SCAN+rVV10 single points on the same structures for 1099 steps of smaller fragments without spin. Its barriers differed from our DFT code's by a mean 0.004 eV (0.6% of their mean size), and by at most 0.03."], "outcome": "The top is a saddle that was converged on DFT's forces, with a negative curvature along its mode. DFT relaxations from its two sides gave the structures before and after it. Those could stop at 0.05 eV/Å, so either may be a shelf and no true minimum.", "top_above_the_reactants_eV": {"rev-vdW-DF2": 0.35, "r²SCAN+rVV10": 0.4, "optB88-vdW": 0.44, "RPBE": 0.5, "range": "0.15 eV, 36% of their mean size (0.09 eV without RPBE)"}, "reaction_energy_eV": {"rev-vdW-DF2": -0.28, "r²SCAN+rVV10": -0.28, "optB88-vdW": -0.21, "RPBE": -0.08, "range": "0.20 eV, 94% of their mean size (0.07 eV without RPBE)", "signs": "agree"}, "rates": {"about": "By transition-state theory, at kT/h over the highest in free energy of the top and the two sides, with no tunnelling, diffusion or count of equivalent paths. Where two fragments meet, a constant is per site, and is to be multiplied by both coverages. The adsorbate's atoms vibrate harmonically on a rigid slab, with imaginary modes and those under 50 cm⁻¹ raised to that, which understates the entropy of what is loosely bound.", "°C": [200, 300, 400], "forward": {"rev-vdW-DF2_zero_point_change_to_the_top_eV": -0.14, "rev-vdW-DF2_prefactor_over_the_top_at_300_°C_per_s": "3.9e+12", "log10_rate_constant_per_s": {"rev-vdW-DF2": [10.3, 10.7, 11.0], "r²SCAN+rVV10": [9.7, 10.2, 10.6], "optB88-vdW": [9.3, 9.9, 10.3], "RPBE": [8.7, 9.4, 9.9], "range": [1.6, 1.3, 1.1], "range_without_RPBE": [1.0, 0.8, 0.7]}}, "backward": {"rev-vdW-DF2_zero_point_change_to_the_top_eV": -0.01, "rev-vdW-DF2_prefactor_over_the_top_at_300_°C_per_s": "7.8e+12", "log10_rate_constant_per_s": {"rev-vdW-DF2": [6.3, 7.5, 8.3], "r²SCAN+rVV10": [5.7, 7.0, 7.9], "optB88-vdW": [6.1, 7.3, 8.2], "RPBE": [6.8, 7.9, 8.7], "range": [1.1, 0.9, 0.8], "range_without_RPBE": [0.6, 0.5, 0.4]}}}, "in_rev-vdW-DF2": {"apart": {"cyclo[C(CH2CH3)CH2CH2CHCH]*": "C to 1 Ni (×2); C to 3 Ni", "EtCpH*": "C to 1 Ni (×4)", "H*": "H to 3 Ni"}, "along_the_path": {"before": {"eV_against_the_top_on_the_structures_mesh": -0.06, "parting_C13–H14_Å": 1.18, "bonded": "C to 1 Ni (×3); C to 2 Ni; H to 1 Ni"}, "top": {"eV_against_the_top_on_the_structures_mesh": 0.0, "parting_C13–H14_Å": 1.42, "bonded": "C to 1 Ni (×4); H to 1 Ni"}, "after": {"eV_against_the_top_on_the_structures_mesh": -0.44, "parting_C13–H14_Å": 2.51, "bonded": "C to 1 Ni (×3); C to 2 Ni; H to 3 Ni"}}, "at_the_top": {"bonds_to_the_slab_Å": {"C8–Ni(s)": [2.04], "C9–Ni(s)": [1.99], "C11–Ni(s)": [2.1], "C13–Ni(s)": [2.09], "H14–Ni(s)": [1.62]}, "own_bonds_Å": {"C1–C5": 1.52, "C5–C8": 1.52, "C8–C9": 1.48, "C9–C11": 1.46, "C11–C13": 1.48, "C8–C16": 1.54, "C13–C16": 1.53}, "bader_charge_e": -0.31, "bader_charges_e": {"C1": 0.01, "C5": 0.05, "C8": -0.1, "C9": -0.13, "C11": -0.17, "C13": -0.09, "C16": 0.04}, "work_function_eV": {"clean": 5.33, "with_it": 4.09}, "d_band_centre_of_the_bonded_atoms_when_clean_eV": -1.46, "moment_of_the_cell_μB": {"clean": 41.45, "with_it": 39.91}, "largest_move_of_a_slab_atom_Å": 0.23, "wavenumbers_cm-1": "677i 49 86 97 118 150 207 238 251 298 364 409 468 554 590 666 715 737 750 812 880 910 923 946 957 1015 1027 1044 1077 1101 1134 1153 1210 1231 1249 1262 1299 1317 1355 1400 1409 1427 1437 1498 2844 2850 2876 2899 2961 2964 2969 2998 3002 3032", "structure_Å": "C1 0.00 0.00 3.27; H2 0.56 -0.77 3.82; H3 -0.36 -0.45 2.33; H4 -0.88 0.26 3.87; C5 0.86 1.23 3.00; H6 1.17 1.67 3.97; H7 0.25 2.01 2.50; C8 2.13 0.99 2.20; C9 2.98 2.17 1.96; H10 2.71 3.15 2.39; C11 4.38 1.75 1.89; H12 5.19 2.43 2.18; C13 4.45 0.31 2.23; H14 4.61 -0.66 1.20; H15 5.34 -0.02 2.77; C16 3.08 -0.07 2.78; H17 2.79 -1.11 2.58; H18 3.10 0.06 3.89; Ni(s) 1.89 0.60 0.22; Ni(s) 3.15 2.71 0.06; Ni(s) 4.49 0.57 0.16"}}, "run_times": ["a search for a fragment's poses with the learned potential PET-MAD (82 atoms): 994 s on 16 vCPUs (Intel Xeon).", "a search for a step's saddles with the learned potential PET-MAD (82 atoms): 1,202 s on 16 vCPUs (Intel Xeon).", "rev-vdW-DF2 search for a saddle and its ends in our DFT code, with the learned potential PET-MAD choosing the steps (82 atoms): 4,780 s on 16 vCPUs (Intel Xeon).", "rev-vdW-DF2 relaxation of a slab in our DFT code (64 atoms): 78 s on 16 vCPUs (AMD EPYC).", "rev-vdW-DF2 single point on a slab in our DFT code, with a search for lower electronic states, 3 runs (64 to 82 atoms): 123 to 773 s each on 16 vCPUs (AMD EPYC, Intel Xeon).", "r²SCAN+rVV10 single point on a slab in our DFT code, with a search for lower electronic states, 2 runs (64 to 82 atoms): 582 to 859 s each on 16 vCPUs (AMD EPYC).", "optB88-vdW single point on a slab in our DFT code, with a search for lower electronic states, 2 runs (64 to 82 atoms): 360 to 463 s each on 16 vCPUs (Intel Xeon).", "RPBE single point on a slab in our DFT code, with a search for lower electronic states, 2 runs (64 to 82 atoms): 187 to 490 s each on 16 vCPUs (Intel Xeon).", "searches for saddles and their ends with a learned potential, and not DFT (82 atoms): 14 s on one shared H100.", "rev-vdW-DF2 force constants of an adsorbate by finite differences in our DFT code, 3 runs (82 atoms): 1,588 to 2,391 s each on 16 vCPUs (Intel Xeon)."]}